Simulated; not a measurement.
{"material": "amorphous Ge₁₉Te₇₄S₇", "nominal_atomic_percent": {"Ge": 19.0, "S": 7.0, "Te": 74.0}, "how_its_cells_were_made": "A learned potential (a NEP) cooled 6 melts of about 100 atoms (starting temperature 1200 K) at 0.7 K/ps, under 0.3 GPa, and another, PET-MAD, annealed them. VASP, in r²SCAN+rVV10 without spin, then relaxed each glass's atoms and volume at 0 K. The melts were cooled under a load, which was chosen to bring six trial glasses near their measured densities. So fast a quench leaves more disorder than a real glass has, and the composition may really crystallise or unmix.", "cell": "Number 2 of 6. One cell's values scatter about the glass's.", "atoms_in_the_cell": {"Ge": 19, "S": 7, "Te": 74}, "structure": {"method": "A learned potential's quench, last relaxed in r²SCAN+rVV10 by our DFT code.", "cubic_cell_side_angstrom": 15.112, "positions_angstrom": {"Ge": [[8.52, 5.06, 5.1], [14.72, 13.74, 8.99], [4.61, 7.17, 0.05], [7.85, 14.72, 11.43], [14.78, 10.05, 1.96], [5.86, 2.9, 10.6], [1.73, 8.83, 10.88], [12.14, 4.77, 6.32], [4.71, 6.27, 10.44], [2.1, 0.1, 6.74], [14.65, 6.95, 7.77], [7.37, 4.56, 13.47], [6.21, 2.53, 3.41], [0.59, 2.48, 8.84], [5.25, 6.2, 2.24], [11.31, 9.92, 1.61], [11.85, 8.06, 5.2], [13.65, 1.39, 6.1], [0.96, 7.39, 14.71]], "S": [[7.75, 3.86, 11.31], [13.88, 4.8, 7.78], [2.77, 6.11, 14.35], [5.97, 0.65, 10.67], [12.13, 2.77, 5.23], [12.72, 6.09, 4.56], [3.9, 8.31, 11.05]], "Te": [[4.77, 15.07, 13.79], [0.98, 2.24, 5.69], [10.47, 7.34, 10.47], [2.91, 4.84, 8.95], [4.16, 12.31, 13.18], [0.59, 13.2, 6.04], [1.62, 9.62, 5.48], [10.28, 0.14, 10.55], [10.4, 0.09, 4.07], [5.28, 3.3, 14.43], [3.66, 2.56, 2.64], [14.94, 3.31, 11.39], [9.19, 9.85, 7.09], [1.11, 9.65, 13.31], [7.27, 4.57, 2.05], [9.36, 13.6, 7.21], [1.27, 13.54, 0.03], [14.12, 5.72, 14.04], [9.36, 1.12, 8.06], [3.87, 3.88, 12.01], [12.95, 5.3, 1.32], [0.92, 7.78, 2.17], [4.38, 14.49, 1.38], [1.27, 10.89, 9.42], [13.21, 10.7, 11.29], [10.86, 11.16, 9.97], [9.94, 10.31, 13.31], [9.44, 12.54, 4.09], [0.14, 6.82, 10.36], [14.79, 3.59, 2.65], [8.15, 14.69, 14.03], [4.59, 12.3, 10.48], [13.95, 1.23, 12.97], [12.69, 8.66, 7.6], [10.86, 2.76, 12.63], [3.39, 10.7, 7.28], [9.93, 5.25, 7.51], [1.68, 0.65, 13.11], [6.81, 0.11, 2.58], [13.26, 14.24, 4.86], [13.75, 13.41, 11.66], [6.63, 7.11, 13.49], [12.83, 10.19, 3.83], [13.34, 1.03, 8.67], [7.59, 2.52, 5.62], [7.78, 6.91, 9.85], [13.24, 10.23, 14.98], [5.88, 13.5, 6.89], [4.09, 9.61, 0.82], [1.11, 2.59, 0.34], [0.15, 0.43, 1.79], [6.73, 10.48, 1.15], [5.61, 11.25, 5.36], [4.33, 0.11, 5.37], [7.21, 10.87, 13.5], [6.98, 9.21, 8.53], [9.66, 11.96, 1.4], [10.19, 7.62, 1.63], [10.76, 1.08, 1.5], [6.18, 6.14, 5.95], [7.39, 12.32, 10.36], [9.32, 8.44, 4.48], [12.66, 14.59, 0.32], [1.55, 6.96, 6.1], [5.25, 3.5, 8.12], [9.73, 4.28, 14.7], [1.24, 11.99, 2.52], [11.94, 12.53, 7.73], [12.27, 4.23, 10.77], [2.01, 0.2, 9.45], [10.37, 7.55, 13.2], [5.92, 8.06, 3.98], [3.18, 5.15, 3.38], [10.7, 13.72, 13.29]]}}, "density": {"method": "The volume that VASP's r²SCAN+rVV10 gave after the learned potential's quench.", "known_error": "It was about 4% under the measured density in 32 chalcogenide glasses and films.", "g_per_cm3": 5.32}, "thermal_conductivity": {"method": "Calculated by the harmonic theory of Allen and Feldman, in r²SCAN+rVV10 without spin, by our plane-wave PAW DFT code. That relaxed the cell's atoms again at its volume, to 0.003 eV/Å, and found its force constants by perturbation theory, at 300 eV and Γ. They were interpolated to 4×4×4 wavevectors. The long-ranged forces of the Born charges are left out in this cell, where the filled and empty levels at that k-point, which may be a defect's, lie within 0.5 eV, and the levels there are smeared by 0.05 eV. A mode's diffusivity sums its couplings to the others by the heat flux, and we gave that sum's delta function a Gaussian's standard deviation of 0.28 meV, which is four spacings of the lower half of the modes. The modes have Bose–Einstein statistics, and the structure is frozen at every temperature. Anharmonicity, the long free paths of sound waves, any electrons' heat and a film's interfaces are left out.", "known_error": "It usually reads low, and it failed its check on changes. For about 35 chalcogenide glasses and films at room temperature, it gave a median of about 0.75 of the measured value, and 0.6 to 1.15 for eight in ten. Most bulk selenides read about 0.7, as did Ge₂Sb₂Te₅, the best-measured film, while one laboratory's films and two Te-rich glasses mostly read high. It followed the changes among bulk Ge–Ga–Se glasses, but among like tellurides it did worse than assuming none. Other temperatures are unchecked, and many such glasses soften or crystallise below 600 K.", "at_300_k_w_per_m_k": 0.126, "along_x_y_and_z_at_300_k_w_per_m_k": [0.129, 0.117, 0.131], "by_temperature_w_per_m_k": {"100 K": 0.119, "150 K": 0.123, "200 K": 0.125, "250 K": 0.125, "300 K": 0.126, "400 K": 0.126, "500 K": 0.126, "600 K": 0.126}}, "run_times": ["r²SCAN+rVV10 relaxation, perturbation theory and Allen–Feldman sums in our DFT code (100 atoms): 3,157 s on 16 vCPUs (AMD EPYC)."]}